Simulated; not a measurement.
{"formula": "Y2CI2", "space_group": "P-3m1", "property": "band gap", "method": {"name": "HSE06, without phonons or spin–orbit coupling, but for the values that name the coupling", "program": "dft", "known_error": "In our tests on 150 semiconductors to which it gave 1 to 4 eV, HSE06 missed the measured gap by 0.3 eV on average, and was up to about 1 eV too narrow in ionic ones."}, "notes": ["The change that spin–orbit coupling makes to the gap is from HSE06 made self-consistent with it.", "In our tests on 16 gaps under 4 eV, HSE06 with the coupling was 0.2 eV narrower than measured on average, and it can be 1 eV narrower in an ionic crystal."], "values": {"band_gap_eV": 1.15, "gap_type": "indirect", "valence_top_at": "Γ", "conduction_bottom_at": "M", "least_direct_gap_eV": 1.6, "least_direct_gap_at": "M", "band_gap_with_spin_orbit_eV": 0.89, "least_direct_gap_with_spin_orbit_eV": 1.58}, "structure": {"cell": {"a": 3.858, "c": 10.469}, "sites": [["Y", "2d", "1/3", "2/3", 0.1251], ["C", "1a", 0, 0, 0], ["I", "2d", "1/3", "2/3", 0.6692]], "relaxed_in": "r²SCAN+rVV10", "starting_structure": "a calculated one from the Materials Project"}, "ground_state": {"method": "r²SCAN+rVV10", "program": "dft", "energy_above_hull_meV_per_atom": 0, "band_gap_eV": 0.76, "band_gap_with_spin_orbit_eV": 0.52, "magnetic_order": "none"}, "run_times": {"this_property": ["HSE06 single point with band energies (5 atoms, 144 k-points, bands at 4 k-points): 13 s on 16 vCPUs (AMD EPYC).", "HSE06 single point (5 atoms, 36 k-points): 11 s on 16 vCPUs (AMD EPYC).", "HSE06+SOC single point (5 atoms, 36 k-points): 33 s on 16 vCPUs (AMD EPYC).", "Together these used 15 vCPU-minutes."]}}